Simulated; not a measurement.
{"formula": "Nd2Si2O7", "space_group": "P2_1/c", "property": "refractive index and optical absorption", "method": {"name": "r²SCAN by independent particles, moved to HSE06's gap, without excitons, local fields, phonons or spin–orbit coupling", "program": "our DFT code", "known_error": "We have no test with 4f electrons held in the core, and in our tests on 54 other crystals with direct gaps over 1.2 eV, it missed the refractive index measured below the gap by 3% on average."}, "notes": ["The 4f electrons of Nd are held in the core, so every transition from or to them is missing, and the real crystal can absorb light below these onsets.", "The onsets share the error of HSE06's gap. In our tests on 19 crystals other than halides to which it gave over 6 eV, HSE06 missed the measured gap, mostly an edge of absorption, by 0.65 eV on average, and was usually too narrow.", "Coordinates of k are in the reciprocal axes of the conventional cell.", "The remaining notes are on the crystal's structure and ground state.", "The measured crystal that matches it was made under high pressure, and may be only metastable at normal pressure.", "Nd is calculated as trivalent, with its 4f electrons held in the core, so their moment and levels are left out. Its PAW file is pslibrary's, regenerated with an added f projector that was set by agreement with VASP.", "The gap in r²SCAN is usually too narrow, but the 4f levels that are left out, above all Pr's and Tb's, can really lie inside a wide gap, and make the real one narrower still."], "structure": {"cell": {"a": 6.681, "b": 6.738, "c": 12.8, "beta": 108.46}, "sites": [["Nd", "4e", 0.0306, 0.1061, 0.3606], ["Nd", "4e", 0.3613, 0.1854, 0.1576], ["Si", "4e", 0.2055, 0.5745, 0.393], ["Si", "4e", 0.3948, 0.6743, 0.0852], ["O", "4e", 0.0022, 0.7178, 0.3358], ["O", "4e", 0.1619, 0.1071, 0.9634], ["O", "4e", 0.2231, 0.007, 0.5494], ["O", "4e", 0.2892, 0.504, 0.2928], ["O", "4e", 0.3034, 0.6738, 0.657], ["O", "4e", 0.3811, 0.0828, 0.3438], ["O", "4e", 0.4011, 0.7139, 0.4711]], "relaxed_in": "r²SCAN", "starting_structure": "a measured one from the Crystallography Open Database"}, "values": {"refractive_index_at_long_wavelengths": 1.81, "electronic_permittivity": 3.28, "refractive_index_at_589_nm": 1.83, "refractive_index_at_589_nm_by_polarisation": {"along b": 1.82, "at 28° from a": 1.83, "at 46° from c": 1.85}, "birefringence_at_long_wavelengths": 0.027, "birefringence_at_589_nm": 0.028, "abbe_number": 60, "onset_of_direct_absorption_at_1_per_μm_eV": 6.7, "onset_above_band_gap_eV": 0.34, "onset_of_direct_absorption_at_10_per_μm_eV": 7.57, "direct_absorption_at_589_nm_per_μm": 0, "efficiency_of_an_ideal_solar_cell_0.5_μm_thick_by_direct_absorption_percent": 0.0}, "ground_state": {"method": "r²SCAN", "program": "our DFT code", "energy_above_hull_meV_per_atom": 0, "magnetic_order_without_4f_moments": "none"}, "notes_on_the_results": {"notes": ["Every transition is moved up by 1.14 eV, which makes the least direct gap 6.37 eV, as in HSE06. That is also its band gap.", "The transition across r²SCAN's least direct gap, at the zone-boundary point k = (0.5, 0, 0), is forbidden or nearly so: its Kane energy 2|p|²/m is under 0.01 eV. The first transition at that point whose mean Kane energy is 1 eV or more lies 1.77 eV higher.", "Direct absorption that is under 1 per μm, but can still matter in a thick piece, begins at the least direct gap of 6.37 eV.", "Some polarisation reaches 1 per μm at 6.67 eV, and at 7.05 eV all of them do, a spread of 0.38 eV. The first polarisation lies nearly perpendicular to the ab plane and the last at 41° from c, 29° apart. In between, the strongest absorption falls back to 1.2 per μm, at 6.85 eV.", "Up to 13 eV, the mean ε₂, smoothed by 0.1 eV, has a peak of 5.4 at 10.1 eV."]}, "run_times": {"this_property": ["Our DFT code, HSE06 single point with band energies (44 atoms, 12 k-points, bands at 6 k-points): 5.2 min on 16 vCPUs (AMD EPYC).", "Our DFT code, r²SCAN single point with independent-particle optics (44 atoms, 36 k-points, 18-point k-mesh for the optics, 306 bands, k·p interpolation between the k-points): 61 s on 16 vCPUs (AMD EPYC).", "Our DFT code, r²SCAN single point with independent-particle optics (44 atoms, 36 k-points, 1 k-point for the optics, 119 empty bands): 24 s on 16 vCPUs (AMD EPYC).", "Together these used 1.8 vCPU-hours."]}}